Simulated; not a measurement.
{"formula": "P", "space_group": "R-3m", "property": "electric field gradients and quadrupole couplings", "method": {"name": "r²SCAN+rVV10", "program": "dft", "known_error": "In our tests on 74 crystals, 83 quadrupole couplings of various elements lay typically 10% from the measured ones, and within 25% four times in five, though small ones can be far off."}, "notes": ["The gradients are for atoms at rest. Vzz is the tensor's principal value of largest size."], "values": {"sites": {"P": {"Vzz_1e21_V_per_m2": -2.84, "asymmetry": 0.0, "Vzz_axis": "along c"}}}, "structure": {"cell": {"a": 3.461, "c": 9.13}, "sites": [["P", "6c", 0, 0, 0.2292]], "relaxed_in": "r²SCAN+rVV10", "starting_structure": "a calculated one from the Materials Project"}, "ground_state": {"method": "r²SCAN+rVV10", "program": "dft", "energy_above_hull_meV_per_atom": 59, "magnetic_order": "none"}, "notes_on_the_results": {"notes": ["By Löwdin's projections, P's p orbital along the axis of Vzz holds 1.19 electrons, and the two across it 1.05 each on average. These counts move charge from anions to cations, so they compare only between sites with like neighbours, and to about 0.03 electron. So small an imbalance says little about the gradient.", "The remaining notes are on the crystal's structure and ground state.", "The crystal lies 59 meV per atom above another structure of this formula, in space group P2/c."]}, "run_times": {"this_property": ["r²SCAN+rVV10 single point with electric field gradients (2 atoms, 32×32×32 k-mesh): 4 s on 16 vCPUs (AMD EPYC).", "r²SCAN+rVV10 single point with electric field gradients (2 atoms, 24×24×24 k-mesh): 12 s on 4 vCPUs (AMD EPYC).", "r²SCAN+rVV10 single point (2 atoms, 19×19×19 k-mesh): 8 s on 4 vCPUs (AMD EPYC).", "Together these used 2.4 vCPU-minutes."]}}